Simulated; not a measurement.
{"formula": "Sr2MgGa7", "space_group": "P-4m2", "property": "surface energy and work function", "of": {"face": "(1 0 0)", "terminations": ["SrMgGa3, with SrGa4 at 2.20 Å beneath it as cut", "SrGa4, with SrMgGa3 at 2.20 Å beneath it as cut"]}, "method": {"name": "r²SCAN on a slab", "program": "dft", "known_error": "In our r²SCAN tests, work functions were 0.2 eV too low on average and up to 0.7 (37 faces of 16 crystals), and five elements' mean surface energies within 21% of measurement; compounds' are untested."}, "notes": ["The surface stress is rough: in our test on one face of a metal, it went from 0.8 to 1.9 N/m with the mesh and the thickness.", "The cut breaks 22.6 Sr–Ga (3.34 to 3.62 Å), 10.3 Ga–Ga (2.63 to 3.12 Å), 6.2 Mg–Ga (2.70 to 3.12 Å) and 2.1 Sr–Mg (3.62 Å) bonds per nm², for the two new faces together.", "The slab's two sides differ, so its energy and stress are their means, and any pair of numbers is in the order of the terminations.", "The slab is bare and stoichiometric. A learned potential (PET-OMat) chose its cut and starting positions, from which r²SCAN relaxed it, with its middle held. A reconstruction may have been missed, and no other thickness was tried."], "values": {"mean_surface_energy_J_per_m2": 0.83, "work_function_eV": [3.69, 3.81], "mean_tensile_surface_stress_averaged_over_directions_N_per_m": 1.4, "outer_atoms_move_out_from_slab_middle_A": [{"Sr": -0.01, "Mg": 0.27, "Ga": 0.05}, {"Sr": 0.02, "Ga": {"least": -0.11, "greatest": 0.14}}]}, "structure": {"cell": {"a": 4.408, "c": 11.026}, "sites": [["Sr", "2g", 0, 0.5, 0.2605], ["Mg", "1a", 0, 0, 0], ["Ga", "1b", 0.5, 0.5, 0], ["Ga", "1c", 0.5, 0.5, 0.5], ["Ga", "1d", 0, 0, 0.5], ["Ga", "2g", 0, 0.5, 0.6302], ["Ga", "2g", 0, 0.5, 0.8587]], "relaxed_in": "r²SCAN", "starting_structure": "a calculated one from the Alexandria database", "slab": {"atoms": 30, "thickness_A": 13.2, "surface_cell": {"a": 4.41, "b": 11.03, "gamma": 90.0}}}, "ground_state": {"method": "r²SCAN", "program": "dft", "energy_above_hull_meV_per_atom": 0, "magnetic_order": "none"}, "run_times": {"this_property": ["The learned potential PET-OMat, first guess at the structure, which DFT may not use (10 atoms): 8 s on 4 vCPUs (AMD EPYC).", "The learned potential PET-OMat, screening and relaxations of candidate slabs, 3 runs (at most 112 atoms): from 27 s (1 face) to 4.8 min (13 faces) on 16 vCPUs (AMD EPYC), summing to 5.8 min.", "r²SCAN relaxation in a fixed cell, 4 runs (cell with vacuum): from 19 s (10 atoms, 81 k-points, 6 steps) to 67 s (40 atoms, 18 k-points, 5 steps) on 16 vCPUs (AMD EPYC), summing to 2.9 min.", "r²SCAN single point, 7 runs: from 15 s (10 atoms, 1,014 k-points) to 73 s (40 atoms, 45 k-points, cell with vacuum) on 16 vCPUs, summing to 4.0 min.", "r²SCAN single point (10 atoms, 169 k-points, cell with vacuum): 80 s on 4 vCPUs (Intel Xeon).", "Together these used 3.5 vCPU-hours.", "These runs were for 4 cuts of its faces together."]}}